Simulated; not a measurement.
{"formula": "SrCuInS3", "space_group": "P2_1/m", "property": "point defect", "of": {"defect": "In on Cu's site"}, "method": {"name": "HSE06 supercell at one k-point, with the atoms held where r²SCAN left them after a search in PBEsol, and corrected for its size", "program": "VASP 6.6.1, with our DFT code for the band gap and the permittivities, and pydefect 0.10.1 for the correction"}, "notes": ["Charges from +2 to −4 were calculated, in a supercell of 48 atoms whose images lie 10.2 Å apart. There, at one mean-value k-point, away from Γ, VASP relaxed 27 defect structures with PBEsol, and then, with r²SCAN, the best at each charge that the defect held. A relaxation stops, often at its first step in the second functional, once it is predicted to gain under 4 meV more in the first or 8 meV in the second, and that gain is counted. One that runs out of steps may have up to 50 meV left. The size correction (after Kumagai and Oba) uses a static permittivity of 12 to 21 by axis.", "VASP then ran HSE06 on six of the defect's structures and on the perfect cell, with the atoms held. Those are the states that were stable in r²SCAN or might become so, and the hybrid hasn't tested any other charge. The valence-band top is the perfect cell's highest level, moved by r²SCAN's step from its k-point to the true top, and the gap of 1.7 eV is HSE06's by our DFT code.", "Only the nearest neighbours are listed, so longer bonds may be left out.", "The remaining notes are on the crystal's structure and ground state.", "r²SCAN puts Cu's and Ag's filled d levels too high, so such a compound's gap is typically 0.6 to 1.1 eV too narrow, and can close."], "caution": "Some of these results are doubtful; see the notes after them.", "structure": {"cell": {"a": 8.117, "b": 3.914, "c": 8.478, "beta": 104.28}, "sites": [["Sr", "2e", 0.1881, 0.25, 0.2435], ["Cu", "2e", 0.0696, 0.25, 0.5795], ["In", "2e", 0.667, 0.25, 0.1561], ["S", "2e", 0.1117, 0.25, 0.8631], ["S", "2e", 0.56, 0.25, 0.8422], ["S", "2e", 0.7754, 0.25, 0.4702]], "relaxed_in": "r²SCAN", "starting_structure": "a calculated one from the Open Quantum Materials Database"}, "values": {"host_band_gap_eV": 1.67, "stable_charges": null, "transition_levels": [{"charges": "+2/0", "above_valence_band_eV": null, "below_conduction_band_eV": null}]}, "ground_state": {"method": "r²SCAN", "program": "our DFT code", "energy_above_hull_meV_per_atom": 48, "magnetic_order": "none"}, "notes_on_the_results": {"notes": ["As the Fermi level rises through the gap, the defect's charge seems to go from +2 to 0. (+2/0) isn't settled: at a charge of +1, the study in r²SCAN, with self-interaction taken out, traps its electron, and the hybrid binds it less than that study does, and by under 0.6 eV if at all, on a structure from that study. Whatever that state's energy, the charges +2 and 0 cross 1.11 eV above the valence-band top and 0.55 eV below the conduction-band bottom. The charge of 0 may not be stable at all, since the state at a charge of +1 may lie lower. No negative state was found to be stable in the gap (though −2 misses by under 0.01 eV).", "Counting from the valence-band top, the study from r²SCAN's energies, in the same gap, has (+2/+1) at 0.90 eV; (+1/0) unsettled at 1.36 eV. That study's energy at a charge of +1 isn't plain r²SCAN's, whose self-interaction tends to spread a carrier. The trapped electron's energy is taken from its orbital, as calculated in the same structure without that carrier. Not all of that study's levels are settled.", "At a charge of +2, it has 4 S at 2.44 to 2.52 Å and 2 Cu at 2.67 Å, where Cu had 4 S at 2.34 to 2.42 Å and 2 Cu at 2.48 Å. At a charge of 0, it has 4 S at 2.54 to 2.81 Å, 2 Cu at 2.66 to 3.10 Å and 1 In at 2.73 Å, where Cu had 4 S at 2.34 to 2.42 Å and 2 Cu at 2.48 Å, and lies 0.8 Å off the site, and 2 S atoms have moved 0.7 Å off their sites.", "With self-interaction taken out, the study in r²SCAN traps an electron 0.76 eV from the conduction-band bottom, at a charge of +1. Methods can differ by half an eV or more on such a carrier, even on one structure.", "These further numbers aren't settled. A state at a charge of +1 isn't counted, since a carrier is bound less than in r²SCAN with its self-interaction taken out. If it is counted, then by HSE06's own states, at +2, +1, 0, −1 and −2, the metastable (+2/+1) lies 0.34 eV below the conduction-band bottom."], "on_the_method": {"known_error": "This sort of defect wasn't checked systematically, but donors' levels deeper than 0.1 eV were 0.3 eV from measured ones on average, and anion vacancies' 0.5 eV."}}, "run_times": {"this_property": ["Our DFT code, r²SCAN single point (12 atoms, 36 k-points): 11 s on 4 vCPUs (Intel Xeon).", "Our DFT code, HSE06 single point with band energies (12 atoms, 70 k-points, bands at 1 k-point): 97 s on 16 vCPUs (AMD EPYC).", "Our DFT code, r²SCAN single point with band energies (12 atoms, 72 k-points, bands at 4 k-points): 20 s on 4 vCPUs (Intel Xeon).", "Our DFT code, r²SCAN DFPT Γ-point phonons, permittivity and Born charges with their ground state (12 atoms, 80 k-points, further k-points of its own for the field's response): 91 s on 16 vCPUs (Intel Xeon).", "pydefect, finite-size charge corrections, 39 runs: 2 to 4 s each on 4 vCPUs (Intel Xeon), summing to 88 s.", "Its runs, timed or not, include those on the perfect crystal, and the semilocal search for the defect's structures."]}}